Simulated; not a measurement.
{"material": "amorphous SiO₂/largely crystalline HfO₂ with an oxide layer of 75% Mo and 25% V", "family": "dipole layers between amorphous silica and largely crystalline hafnia", "design": {"dopant": "V", "codopant": "Mo", "share": 75}, "added_cations_1e14_per_cm2": {"Mo": 5.44, "V": 1.81}, "method": "Learned potentials made this structure. NEP89 quenched the two films, and PET-MAD relaxed them, and then, with every mass set to 25 u, melted the middle of the stack at 5000 K, held it at 3200 K for 4.5 ps, cooled it to 1400 K in 9 ps and then to 100 K, and relaxed it. r²SCAN at 500 eV (PAW, Γ point, dipole correction) then relaxed it for up to 12 steps, towards 0.12 eV/Å. Atoms tagged 0 stayed where the potentials put them, and those tagged 2 moved as one body. The undoped stacks' and crystalline oxides' values were calculated beforehand in the DFT code, with the same PAW files. A threshold shift is the vacuum step of a blank, which is the same stack with a layer of HfO₂, less this stack's.", "check_against_measurements": "This method missed its check: for six elements, differences between mean shifts were 0.32 V off, where 0.25 was allowed and predicting no change gives 0.44. That supports a large change's direction, and not its size. The other quantities are unchecked. No measured shift was compared for Mo. No measured shift was compared for V.", "limits": "There is no silicon channel, gate metal or fixed charge, and the layer was put at the interface by hand. The potentials have no explicit long-range electrostatics. PET-MAD's energies favour large dipoles more than r²SCAN's do, so it probably exaggerates differences between layers. The slab's free faces can set its gap. The melt's height is fixed by an assumed volume for each oxide, which the added thickness mostly repeats.", "note": "This is one small glass. Its step scatters from glass to glass by 0.6 to 1.2 V, depending on the layer, so only the mean of many is a prediction. A state's shares are as the DFT code divides it among the atoms, and another division would give other shares.", "zero_of_the_shifts": "The blank only adds HfO₂ to HfO₂, which should shift nothing, yet its vacuum step lies 0.26 ± 0.05 V from that of the stack with no layer, for an unknown cause. So the zero of these shifts is unsure by about that much, and those from the blank were mostly more negative than the measured ones. This layer's mean shift is negative from the blank and positive from the stack with no layer, so the calculation doesn't show which way it moves a threshold.", "threshold_shift_of_all_cells_V": {"mean": -0.216, "standard_error": 0.086, "cells": 121, "mean_from_the_stack_with_no_layer": 0.033}, "r2SCAN": {"vacuum_step_hafnia_less_silica_eV": -2.334, "slab_gap_eV": 1.635, "highest_filled_state_shares": {"O": 0.96, "Si": 0.03, "Hf": 0.0, "Mo": 0.01, "V": 0.0}, "lowest_empty_state_shares": {"O": 0.36, "Si": 0.0, "Hf": 0.05, "Mo": 0.59, "V": 0.0}, "threshold_shift_V": 1.231, "largest_force_left_eV_per_angstrom": 0.079, "dopants": {"Mo": {"effective_coordination_number": 4.56, "oxygen_bond_angstrom": 1.817, "share_of_its_oxygens_on_Si": 0.19, "share_of_its_oxygens_on_Hf": 0.42}, "V": {"effective_coordination_number": 3.63, "oxygen_bond_angstrom": 1.704, "share_of_its_oxygens_on_Si": 0.12, "share_of_its_oxygens_on_Hf": 0.5}}, "Si_O_Si_bridges": 45, "oxygens_on_one_Si": 6, "O_O_bonds": 0}, "structure_from_the_learned_potentials": {"cell_angstrom": [10.5, 10.5, 31.0], "elements": "O Si O Si O O Si Si O Si O Si O O O O Si O O O O Si Si O O O Si O O O O O Si O O O O Si O O O O Si O O Si Si Si O O O Si O O Si O O O O O O Si Si O O O O O Si Si Si Si O O O O O Hf O Hf O Hf O O O O Hf O O O Hf O O O Hf Hf O O O O O Hf O O O Hf O O O O O Hf Hf Hf Hf Hf Hf O O Hf O O O O Hf Hf O Hf O O Hf O Hf O O O O Hf Hf Hf O O O O O O Mo O Mo O O O O O Mo O Mo O V O Mo V O Mo O O O O O O O O O O O", "tags": "1100011110000011101010000110011010101000100101000000110010011111111111001212111211112212122112111112212212221221121221222122121222221111221212111111111111111111111111111111111", "positions_angstrom": [[3.01, 0.178, 12.955], [7.696, 2.216, 13.469], [5.775, 4.204, 5.754], [0.482, 7.724, 6.397], [7.397, 4.171, 7.764], [2.894, 3.893, 10.195], [5.817, 0.846, 10.209], [4.564, 8.256, 12.069], [7.082, 3.443, 12.627], [7.151, 4.893, 6.317], [1.87, 5.605, 8.632], [2.647, 4.184, 8.643], [4.549, 8.046, 6.655], [10.038, 4.964, 7.628], [6.641, 2.197, 9.744], [6.88, 5.245, 10.678], [6.412, 6.646, 10.012], [0.224, 9.252, 5.853], [7.716, 7.601, 9.785], [6.677, 8.81, 7.768], [4.387, 5.456, 15.077], [1.114, 0.074, 6.305], [10.056, 5.0, 5.997], [2.691, 8.866, 8.558], [0.391, 0.531, 7.674], [1.235, 4.986, 12.068], [2.562, 4.055, 11.775], [0.072, 7.45, 7.973], [1.223, 1.496, 5.524], [10.175, 5.766, 10.125], [0.488, 0.853, 12.243], [8.544, 4.627, 5.493], [3.244, 9.816, 9.797], [0.797, 4.043, 5.517], [5.181, 1.276, 11.637], [3.434, 2.932, 5.808], [6.908, 10.133, 10.159], [5.918, 7.465, 7.286], [4.088, 4.281, 7.907], [10.306, 6.548, 5.515], [3.962, 7.167, 13.124], [8.363, 1.619, 7.858], [0.286, 5.98, 8.653], [10.029, 3.278, 11.229], [2.669, 10.062, 6.359], [7.308, 4.976, 12.235], [9.507, 0.617, 8.481], [7.537, 9.067, 9.114], [5.611, 6.534, 8.578], [2.092, 7.518, 6.345], [8.942, 9.605, 8.586], [4.738, 3.371, 6.711], [8.602, 1.413, 12.425], [9.752, 1.106, 9.979], [7.131, 2.637, 8.248], [1.788, 3.089, 7.77], [5.488, 10.142, 18.055], [5.706, 2.26, 7.481], [6.842, 6.506, 6.349], [6.247, 5.753, 13.217], [4.576, 0.175, 9.352], [9.846, 1.679, 11.461], [4.629, 5.742, 13.448], [5.523, 7.389, 11.1], [3.845, 4.644, 12.569], [2.937, 8.56, 15.511], [3.452, 8.782, 11.016], [2.245, 0.458, 10.393], [2.058, 0.978, 11.939], [10.208, 4.866, 11.483], [1.808, 2.898, 6.133], [3.081, 8.616, 6.993], [3.521, 8.372, 19.936], [1.958, 9.002, 25.503], [8.988, 5.445, 21.521], [5.458, 9.0, 25.499], [5.322, 0.224, 21.785], [0.256, 6.821, 21.331], [6.354, 2.222, 16.67], [3.709, 2.603, 25.065], [5.389, 2.76, 21.694], [3.64, 1.694, 21.394], [5.303, 9.396, 12.891], [3.488, 0.269, 19.924], [3.711, 4.072, 23.674], [7.21, 4.071, 23.683], [5.323, 4.183, 20.169], [1.967, 6.559, 25.448], [1.967, 5.508, 21.877], [0.208, 4.075, 23.687], [7.208, 2.598, 25.07], [3.635, 1.601, 17.244], [1.99, 0.115, 21.837], [8.958, 6.558, 25.455], [3.758, 6.872, 21.401], [0.136, 1.761, 21.387], [5.603, 7.985, 21.22], [3.726, 5.556, 19.974], [1.911, 2.744, 21.629], [1.962, 3.751, 25.495], [7.212, 1.346, 23.484], [5.276, 9.64, 20.047], [3.716, 6.601, 23.489], [0.2, 1.349, 23.489], [3.682, 3.03, 19.841], [5.461, 5.19, 23.971], [0.206, 9.321, 23.689], [7.211, 6.599, 23.492], [6.987, 5.506, 19.651], [3.707, 9.32, 23.682], [8.956, 3.75, 25.503], [8.743, 4.002, 19.866], [1.979, 4.274, 20.066], [3.71, 7.852, 25.076], [7.667, 6.554, 17.917], [0.208, 7.854, 25.083], [8.958, 5.191, 23.979], [0.391, 8.435, 19.879], [5.459, 1.307, 25.435], [7.208, 7.851, 25.079], [3.707, 1.346, 23.483], [9.02, 0.242, 21.827], [7.21, 9.318, 23.685], [5.46, 6.556, 25.449], [9.019, 9.54, 20.17], [0.207, 2.603, 25.073], [7.177, 0.022, 20.084], [5.459, 10.434, 23.966], [0.21, 6.601, 23.497], [8.956, 9.002, 25.507], [1.957, 10.438, 23.972], [5.456, 3.749, 25.496], [7.314, 6.832, 21.265], [6.986, 2.946, 19.801], [1.76, 4.344, 17.952], [7.727, 7.952, 19.412], [1.956, 1.311, 25.44], [8.956, 10.438, 23.973], [7.113, 1.591, 21.386], [1.961, 5.191, 23.973], [8.82, 2.72, 21.527], [8.954, 1.308, 25.446], [8.99, 8.018, 21.574], [5.512, 5.492, 21.82], [0.41, 9.412, 15.958], [8.379, 2.797, 14.847], [5.079, 0.874, 16.806], [5.792, 7.071, 17.172], [9.158, 9.491, 16.495], [4.876, 4.554, 17.876], [0.797, 5.907, 19.707], [10.324, 4.481, 16.207], [7.316, 4.868, 16.608], [9.274, 5.457, 18.408], [1.935, 9.455, 20.305], [8.91, 5.35, 12.371], [1.824, 8.375, 16.742], [1.948, 8.112, 21.683], [7.808, 3.255, 16.471], [4.818, 10.436, 15.338], [4.499, 5.904, 16.86], [0.399, 5.244, 17.477], [0.402, 0.312, 19.983], [4.804, 0.759, 13.428], [8.283, 0.004, 15.487], [3.129, 6.806, 17.455], [0.13, 3.256, 19.915], [8.711, 2.939, 17.814], [2.323, 2.545, 12.208], [6.583, 1.153, 13.883], [0.737, 6.889, 16.778], [9.1, 10.123, 18.128], [8.44, 7.842, 16.537], [4.214, 2.182, 14.154], [2.114, 9.407, 18.17]]}, "structure_after_r2SCAN": {"cell_angstrom": [10.5, 10.5, 31.0], "elements": "O Si O Si O O Si Si O Si O Si O O O O Si O O O O Si Si O O O Si O O O O O Si O O O O Si O O O O Si O O Si Si Si O O O Si O O Si O O O O O O Si Si O O O O O Si Si Si Si O O O O O Hf O Hf O Hf O O O O Hf O O O Hf O O O Hf Hf O O O O O Hf O O O Hf O O O O O Hf Hf Hf Hf Hf Hf O O Hf O O O O Hf Hf O Hf O O Hf O Hf O O O O Hf Hf Hf O O O O O O Mo O Mo O O O O O Mo O Mo O V O Mo V O Mo O O O O O O O O O O O", "tags": "1100011110000011101010000110011010101000100101000000110010011111111111001212111211112212122112111112212212221221121221222122121222221111221212111111111111111111111111111111111", "positions_angstrom": [[2.999, 0.098, 12.914], [7.699, 2.095, 13.428], [5.775, 4.204, 5.754], [0.482, 7.724, 6.397], [7.397, 4.171, 7.764], [2.868, 3.846, 10.189], [5.808, 0.836, 10.198], [4.55, 8.174, 12.032], [7.144, 3.409, 12.681], [7.151, 4.893, 6.317], [1.87, 5.605, 8.632], [2.647, 4.184, 8.643], [4.549, 8.046, 6.655], [10.038, 4.964, 7.628], [6.63, 2.189, 9.744], [6.929, 5.21, 10.675], [6.433, 6.608, 10.0], [0.224, 9.252, 5.853], [7.71, 7.599, 9.794], [6.677, 8.81, 7.768], [4.416, 5.315, 15.029], [1.114, 0.074, 6.305], [10.056, 5.0, 5.997], [2.691, 8.866, 8.558], [0.391, 0.531, 7.674], [1.253, 4.938, 12.084], [2.573, 4.005, 11.768], [0.072, 7.45, 7.973], [1.223, 1.496, 5.524], [10.188, 5.728, 10.131], [0.477, 0.841, 12.267], [8.544, 4.627, 5.493], [3.234, 9.796, 9.797], [0.797, 4.043, 5.517], [5.162, 1.256, 11.638], [3.434, 2.932, 5.808], [6.895, 10.123, 10.162], [5.918, 7.465, 7.286], [4.088, 4.281, 7.907], [10.306, 6.548, 5.515], [3.968, 7.099, 13.116], [8.363, 1.619, 7.858], [0.286, 5.98, 8.653], [10.014, 3.25, 11.277], [2.669, 10.062, 6.359], [7.344, 4.938, 12.237], [9.507, 0.617, 8.481], [7.537, 9.067, 9.114], [5.611, 6.534, 8.578], [2.092, 7.518, 6.345], [8.942, 9.605, 8.586], [4.738, 3.371, 6.711], [8.558, 1.314, 12.336], [9.794, 1.112, 9.963], [7.131, 2.637, 8.248], [1.788, 3.089, 7.77], [5.469, 9.751, 17.951], [5.706, 2.26, 7.481], [6.842, 6.506, 6.349], [6.269, 5.711, 13.206], [4.562, 0.164, 9.361], [9.845, 1.647, 11.451], [4.651, 5.675, 13.416], [5.506, 7.295, 11.09], [3.883, 4.578, 12.528], [3.038, 8.25, 15.537], [3.446, 8.733, 10.995], [2.227, 0.425, 10.398], [2.044, 0.944, 11.937], [10.225, 4.84, 11.493], [1.808, 2.898, 6.133], [3.081, 8.616, 6.993], [3.555, 8.014, 19.859], [2.007, 8.655, 25.402], [9.043, 5.084, 21.42], [5.507, 8.653, 25.398], [5.377, -0.127, 21.692], [0.288, 6.458, 21.236], [6.368, 1.844, 16.687], [3.758, 2.256, 24.964], [5.46, 2.408, 21.593], [3.702, 1.345, 21.299], [5.32, 9.321, 12.821], [3.528, -0.094, 19.862], [3.76, 3.725, 23.573], [7.26, 3.724, 23.582], [5.39, 3.819, 20.059], [2.016, 6.212, 25.346], [2.028, 5.16, 21.782], [0.257, 3.728, 23.586], [7.257, 2.251, 24.969], [3.59, 1.19, 17.167], [2.004, -0.222, 21.743], [9.007, 6.211, 25.354], [3.817, 6.508, 21.296], [0.198, 1.383, 21.27], [5.668, 7.615, 21.076], [3.782, 5.195, 19.882], [1.964, 2.387, 21.535], [2.011, 3.404, 25.394], [7.262, 0.999, 23.382], [5.298, 9.284, 19.946], [3.766, 6.253, 23.388], [0.25, 1.002, 23.388], [3.748, 2.669, 19.748], [5.51, 4.842, 23.87], [0.255, 8.974, 23.588], [7.26, 6.252, 23.391], [7.066, 5.123, 19.543], [3.756, 8.973, 23.581], [9.006, 3.403, 25.402], [8.805, 3.621, 19.747], [2.034, 3.903, 19.974], [3.759, 7.504, 24.975], [7.758, 6.179, 17.796], [0.257, 7.507, 24.982], [9.008, 4.844, 23.878], [0.415, 8.056, 19.82], [5.509, 0.96, 25.334], [7.258, 7.504, 24.978], [3.756, 0.998, 23.382], [9.063, -0.108, 21.72], [7.26, 8.971, 23.584], [5.509, 6.209, 25.348], [9.077, 9.165, 20.066], [0.256, 2.256, 24.972], [7.216, -0.36, 19.983], [5.508, 10.087, 23.865], [0.26, 6.254, 23.396], [9.006, 8.655, 25.406], [2.006, 10.091, 23.871], [5.505, 3.401, 25.395], [7.377, 6.462, 21.153], [7.045, 2.565, 19.69], [1.861, 3.977, 17.873], [7.862, 7.538, 19.314], [2.006, 0.964, 25.339], [9.006, 10.091, 23.872], [7.174, 1.217, 21.275], [2.011, 4.844, 23.872], [8.876, 2.359, 21.411], [9.004, 0.96, 25.345], [9.02, 7.67, 21.513], [5.571, 5.138, 21.716], [0.461, 9.083, 15.877], [8.445, 2.527, 14.836], [5.055, 0.513, 16.727], [5.852, 6.76, 17.19], [9.183, 9.118, 16.358], [4.916, 4.217, 17.788], [0.834, 5.52, 19.63], [10.517, 4.162, 16.05], [7.33, 4.494, 16.551], [9.355, 5.06, 18.265], [1.97, 9.086, 20.248], [8.937, 5.338, 12.393], [1.856, 8.06, 16.707], [1.991, 7.761, 21.613], [7.797, 2.869, 16.44], [4.843, 10.144, 15.216], [4.548, 5.617, 16.834], [0.499, 4.874, 17.376], [0.442, -0.07, 19.876], [4.789, 0.646, 13.391], [8.279, -0.387, 15.354], [3.172, 6.499, 17.446], [0.194, 2.866, 19.804], [8.796, 2.575, 17.719], [2.361, 2.497, 12.229], [6.566, 1.065, 13.848], [0.804, 6.562, 16.748], [9.084, 9.721, 18.0], [8.535, 7.441, 16.406], [4.187, 1.977, 14.274], [2.126, 9.064, 18.148]]}, "run_times": ["melt and quench of 2 cells with the learned potential PET-MAD, 64 runs (175 atoms): 3,344 to 6,126 s each on 4 vCPUs (AMD EPYC, Intel Xeon).", "r²SCAN relaxation, 128 runs (175 atoms): 108 to 1,922 s each on 16 vCPUs (AMD EPYC, Intel Xeon).", "HSE06 single point, 3 runs (175 atoms): 608 to 1,364 s each on 16 vCPUs (AMD EPYC, Intel Xeon)."]}